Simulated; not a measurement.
{"formula": "CaIrVO6", "space_group": "C2/c", "property": "relaxed structure and formation energy", "method": {"name": "r²SCAN", "program": "The DFT code, and the DFT code for spin–orbit coupling, in r²SCAN's locally collinear form", "known_error": "On oxides and halides in our tests, it missed measured formation enthalpies by 0.07 eV per atom and volumes by 1% on average. Its competing phases and elements may have used any of our builds. Put on one zero, their energies agreed within 0.13 meV per atom in nine of ten, but about one magnetic run in fifty ended in another state."}, "notes": ["A learned potential took the relaxation's first steps, and DFT finished it. No distortion of lower symmetry was looked for, except any that an order of spins or orbitals brings, so the crystal may be unstable against one.", "The values with spin–orbit coupling rest on a further run, with no atom moved and the spins started along c. All the others leave it out.", "The hull is built from a list of measured and predicted phases of these elements, in the same method. Most of those were relaxed by a learned potential and then loosely by DFT, which in a few left the potential's cell as it was.", "In our tests the cohesive energies of 22 transition metals missed by 0.4 eV per atom on average, and a compound carries its elements' errors in proportion.", "A label such as O1 counts that element's sites, in the structure's order.", "The formation energy is relative to fcc Ca, fcc Ir, bcc V and O₂ molecules.", "Our list of phases has no other structure of this formula, so none was compared.", "Its gap is called direct or indirect in the zone of the magnetic cell, which is twice as large as the crystal's primitive cell and folds its bands.", "With spin–orbit coupling a gap in r²SCAN is usually too narrow, so it needn't be nearer the real one than the gap without.", "The magnetic orders were compared without spin–orbit coupling, which is strong on Ir, and can change which is lowest.", "r²SCAN can choose the wrong magnetic order, or give one to a crystal that really has none."], "caution": "Some of these results are doubtful; see the notes after them.", "values": {"formation_energy_eV_per_atom": -2.038, "energy_above_hull_meV_per_atom": 123, "cohesive_energy_eV_per_atom": 5.47, "band_gap_eV": 0.82, "gap_is_direct": false, "least_direct_gap_eV": 0.89, "density_g_per_cm3": 5.68, "volume_Å3_per_atom": 12.32, "magnetic_order": "antiferromagnetic", "kind_of_order_is_decided_in_this_method": true, "net_moment_μB_per_formula_unit": 0.0, "formation_energy_with_spin_orbit_eV_per_atom": -2.046, "band_gap_with_spin_orbit_eV": 0.66, "dimensions_of_bonding": 3, "is_polar": false, "nearest_neighbours_Å": {"V–O": 1.8, "Ir–O": 1.89, "Ca–O": 2.35}, "neighbours": {"Ca": "6 O (4 at 2.35 and 2 at 2.36 Å) [CaO₆ octahedron, angles 82 to 98°]", "Ir": "6 O (2 at 1.89, 2 at 1.98 and 2 at 2.00 Å) [IrO₆ octahedron, angles 78 to 95°]", "V": "6 O (2 at 1.80, 2 at 1.85 and 2 at 2.06 Å) [VO₆ octahedron, uneven bonds, angles 77 to 101°]", "O1": "1 V at 1.80 Å, 1 Ir at 2.00 Å (V–O–Ir 86°) and 1 Ca at 2.35 Å", "O2": "1 Ir at 1.89 Å, 1 V at 2.06 Å (Ir–O–V 100°) and 1 Ca at 2.35 Å", "O3": "1 V at 1.85 Å, 1 Ir at 1.98 Å (V–O–Ir 104°) and 1 Ca at 2.36 Å"}, "shortest_distances_of_other_pairs_Å": {"Ir–V": 2.6, "Ca–V": 3.71, "Ca–Ir": 3.77}, "lowest_mixture_of_other_formulas": [{"formula": "Ca2V2O7", "space_group": "P-1", "share_of_atoms": 0.611, "formation_energy_eV_per_atom": -3.016, "structure_is_from": "the Materials Project"}, {"formula": "IrO2", "space_group": "P4_2/mnm", "share_of_atoms": 0.333, "formation_energy_eV_per_atom": -0.949, "structure_is_from": "the Materials Project"}, {"formula": "O2", "space_group": "C2/m", "share_of_atoms": 0.056, "formation_energy_eV_per_atom": -0.028, "structure_is_from": "the Materials Project"}], "energy_above_that_mixture_meV_per_atom": 123}, "structure": {"cell": {"a": 4.964, "b": 8.633, "c": 10.358, "beta": 92.41}, "sites": [["Ca", "4a", 0, 0, 0], ["Ir", "4e", 0, 0.3394, 0.25], ["V", "4e", 0, 0.64, 0.25], ["O", "8f", 0.1285, 0.4931, 0.6339], ["O", "8f", 0.172, 0.1799, 0.6527], ["O", "8f", 0.1855, 0.1765, 0.153]], "relaxed_in": "r²SCAN", "before_relaxation": {"source": "a calculated one from the Alexandria database", "space_group": "P-31c", "cell": {"a": 5.162, "c": 10.034}, "sites": [["Ca", "2b", 0, 0, 0], ["Ir", "2c", "1/3", "2/3", 0.25], ["V", "2d", "2/3", "1/3", 0.25], ["O", "12i", 0.0095, 0.3729, 0.646]]}}, "notes_on_the_results": {"notes": ["The crystal's relaxation began in space group P-31c with 18 atoms in the primitive cell, and didn't keep that symmetry.", "Through its 6 O, Ca shares corners with 6 Ir and 6 V. Through its 6 O, Ir shares edges with 3 V, and corners with 6 Ca. Through its 6 O, V shares edges with 3 Ir, and corners with 6 Ca.", "The pattern of the opposed spins is in doubt, since the order that was lowest in rougher runs seems to lack a change of structure by which the ground state gained.", "Against the structure on which the magnetic orders were first compared, the lowest one's relaxation strains the crystal by up to 2.3% and shifts atoms by up to 0.23 Å.", "Without a U, the gap in r²SCAN of a compound with moments on an open d shell can be several times too narrow.", "The two runs' gaps are 0.67 eV with the coupling and 0.84 eV without it, and the gap that is given adds that change to the ground state's own. The spins' common axis was held where it started, and another may be lower in energy.", "With spin–orbit coupling, Ir's spin density can point many ways within each atom, and r²SCAN has no unique form for that. The run with it takes the locally collinear form, which follows the spin's direction at each point. The gap and Ir's spin can depend strongly on that choice, and on the code. The projected form, which is the DFT code's default and takes only the spin along one axis, tends to give narrower gaps, and the multicollinear form wider ones. None is known to be the most accurate. We haven't tested this form's energies or densities of states against another code."]}, "run_times": {"relaxation_and_ground_state": ["The learned potential PET-OMat, first guess at the structure, which DFT may not use (18 atoms): 8 s on 4 vCPUs (AMD EPYC).", "r²SCAN single point, 7 runs (18 atoms): from 10 s (108 k-points, light settings) to 29 s (150 k-points, spin-polarised, light settings) on 4 vCPUs (AMD EPYC), summing to 2.1 min.", "r²SCAN single point, 18 runs (spin-polarised): from 9 s (36 atoms, 48 k-points, light settings) to 51 s (36 atoms, 96 k-points, light settings) on 16 vCPUs (AMD EPYC), summing to 6.7 min.", "r²SCAN relaxation, 5 runs (spin-polarised): from 12 s (18 atoms, 108 k-points, 6 steps) to 2.7 min (36 atoms, 96 k-points, 22 steps) on 16 vCPUs (AMD EPYC), summing to 4.4 min.", "r²SCAN single point with band energies, 3 runs (36 atoms, 96 k-points, spin-polarised): from 42 s (bands at 30 k-points) to 76 s (bands at 201 k-points) on 16 vCPUs (AMD EPYC), summing to 3.1 min.", "r²SCAN single point with band energies (36 atoms, 36 k-points, bands at 16 k-points, spin-polarised): 56 s on 16 vCPUs (Intel Xeon).", "r²SCAN+SOC single point with band energies (36 atoms, 36 k-points, bands at 16 k-points, with a search for the band edges over many further k-points): 3.0 min on 16 vCPUs (Intel Xeon).", "Together these used 5.0 vCPU-hours."]}}